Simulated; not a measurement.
{"formula": "CuBr", "space_group": "F-43m", "property": "the gap and the moments in a hybrid functional", "method": {"name": "a hybrid functional, starting from the crystal as relaxed in r²SCAN", "program": "dft", "settings": {"hybrid": "B3LYP"}, "run_in": "B3LYP", "as_run": ["The DFT code calculated the crystal as relaxed in r²SCAN, with no atom moved, in B3LYP, which has 20% exact exchange at every range, with parameters fitted to molecules."], "in_general": "Bands and any moments are made self-consistent in the hybrid from the ground state's magnetic order, with atoms held and without spin–orbit coupling. The less a crystal screens, the more exact exchange it needs. In our tests against 125 nonmagnetic solids' measured gaps, HSE06 was mostly nearer where PBE0 gave under 5 eV, which averaged 0.5 too wide. PBE0 was nearer above. Beyond 6.5 eV both fell short. The DFT code gives the levels and the moments, and our own scripts find the band edges among them."}, "notes": ["The DFT code calculated the crystal as relaxed in r²SCAN, with no atom moved, in B3LYP, which has 20% exact exchange at every range, with parameters fitted to molecules."], "structure": {"cell": {"a": 5.656}, "sites": [["Cu", "4a", 0, 0, 0], ["Br", "4c", 0.25, 0.25, 0.25]], "relaxed_in": "r²SCAN", "starting_structure": "a measured one from the Crystallography Open Database"}, "values": {"band_gap_by_B3LYP_in_eV": 2.47}, "notes_on_the_results": {"notes": ["Band gap (B3LYP): 2.47 eV, direct, at Γ. r²SCAN's own gap is 0.90 eV, and direct."]}, "run_times": {"this_calculation": ["B3LYP single point (2 atoms, 7×7×7 k-mesh): 5 s on 16 vCPUs (Intel Xeon)."]}}